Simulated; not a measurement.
{"material": "Fe(110) on ZrO₂(101) (tetragonal zirconia structure)", "family": "metal films on oxides and halides", "design": {"metal": "Fe(110)", "substrate": "t-ZrO2(101)"}, "interface": "Fe(110) on ZrO₂(101) (tetragonal zirconia structure)", "metal_structure": "bcc", "model": "A clean film on a clean face, at 0 K. It is strained to a common cell with at least six of its atoms to a layer, and never to a smaller one or a multiple of that, even where the two lattices match, so it usually meets the face at many different sites. The work of adhesion is the work to part them, or twice the metal's surface energy if that is less. The contact angle follows from it by the Young–Dupré equation.", "method": "r²SCAN+rVV10 with PAW at 450 eV, in the DFT code. The learned potential PET-MAD searched for the face's reconstruction and the film's placing, and DFT relaxed the lowest that it found, with the ceramic's lower half held and the film's outer layers rigid. There is no dipole correction. Each material's crystal and surface energy, and an insulator's band edges, were calculated once beforehand, and aren't among this design's timed runs.", "check_against_measurements": {"summary": "The work of adhesion was compared with published wetting, mostly read at second hand (Harding 1970, Ogino 1973, Li 1992, Gladkikh 2015, and others). Nearly all is of liquid drops, whose works were divided by 0.78, the median ratio of the liquids' measured tensions to the calculated surface energies. On 46 pairs, changes were 0.73 J/m² off, against 0.84 for predicting none, but changes of substrate alone were no better than predicting none, and Fe, Co and Ni on silica came out about 1 J/m² too low. So the least change is supported only for a change of metal. A single contact angle, fitted to all pairs, does better, at 0.60. Pairs that reacted in the laboratory were left out, though some are allowed here, such as Ti on MgO. The angle was not scored, and the height and the barrier are unchecked. Three pairs that were found later, on Y₂O₃ and BaTiO₃, were missed by 0.4 to 0.6 J/m², and leave those figures nearly as they are. Only 16 of the listed crystals were compared, so the rest are unchecked, as are films of Sb, Bi and compounds.", "properties": {"work of adhesion": {"bar": "missed, with an error in a change of 0.73 J/m² where at most 0.45 was allowed, and 73% of signs right where 80% were needed", "least_change_taken_as_resolved": "0.8 J/m²"}}, "failed": {"a work of adhesion's change between two substrates": "an error in a change of 0.68 J/m², against a bar of 0.45 and 0.60 for predicting no change"}}, "warnings": ["PET-MAD has no spin and distorts iron films, so this placing is little better than random. A defect left in the film can lower the work by about 0.25 J/m².", "The pair was screened for reactions by a potential with no spin, which can miss this metal's."], "work_of_adhesion_J_per_m2": 1.66, "work_to_part_J_per_m2": 1.66, "work_to_part_before_sides_relax_J_per_m2": 2.51, "work_to_part_by_PET_MAD_J_per_m2": 2.02, "given_back_as_sides_relax_J_per_m2": {"film": 0.28, "ceramic": 0.58}, "contact_angle_degrees": 115, "metal_surface_energy_J_per_m2": 2.84, "ceramic_surface_energy_mean_of_both_faces_J_per_m2": 1.48, "first_layer_above_highest_ceramic_atom_angstrom": 1.51, "first_layer_to_nearest_ceramic_atom": {"Fe–O": {"least_angstrom": 1.97, "mean_angstrom": 2.21, "film_atoms": 12, "film_atoms_near_the_least": 10, "near_means_within_angstrom": 0.35}, "Fe–Zr": {"least_angstrom": 2.65, "mean_angstrom": 3.03, "film_atoms": 12, "film_atoms_near_the_least": 5, "near_means_within_angstrom": 0.35}}, "in_the_top_angstrom_of_a_cell_of_the_bare_face": "2 O and 2 Zr", "area_angstrom2": 68.1, "film_principal_strains": [0.0145, -0.0286], "angle_as_laid_between_film_shortest_in_plane_bond_and_face_shortest_repeat_degrees": 12.4, "k_mesh": [4, 3, 1], "electron_barrier_with_HSE06_edges_eV": 1.72, "ceramic_HSE06_gap_on_its_mesh_eV": 5.71, "barrier_range_over_the_middle_atoms_eV": 0.92, "barrier_definition": "The bulk's HSE06 conduction edge, lined up on the electrostatic potential at the slab's middle atoms, less the slab's r²SCAN+rVV10 Fermi level. The range is the span of those atoms' line-ups. That span is between single sites of a thin, relaxed slab, and isn't the mean's error. In 173 test designs the innermost atoms alone moved the mean by at most about 0.25 eV.", "bulk_HSE06_and_r2SCAN_edges_seconds_on_16_CPUs": 43, "structure_relaxed_by_PET_MAD": {"cell_angstrom": [[-6.321, 3.593, 0.0], [-6.321, -7.187, 0.0], [0.0, 0.0, 26.029]], "elements": ["O", "O", "O", "O", "O", "O", "Zr", "Zr", "Zr", "Zr", "Zr", "Zr", "O", "O", "O", "O", "O", "O", "O", "O", "O", "O", "O", "O", "Zr", "Zr", "Zr", "Zr", "Zr", "Zr", "O", "O", "O", "O", "O", "O", "O", "O", "O", "O", "O", "O", "Zr", "Zr", "Zr", "Zr", "Zr", "Zr", "O", "O", "O", "O", "O", "O", "Fe", "Fe", "Fe", "Fe", "Fe", "Fe", "Fe", "Fe", "Fe", "Fe", "Fe", "Fe", "Fe", "Fe", "Fe", "Fe", "Fe", "Fe", "Fe", "Fe", "Fe", "Fe", "Fe", "Fe", "Fe", "Fe", "Fe", "Fe", "Fe", "Fe", "Fe", "Fe", "Fe", "Fe", "Fe", "Fe", "Fe", "Fe", "Fe", "Fe", "Fe", "Fe", "Fe", "Fe", "Fe", "Fe", "Fe", "Fe"], "positions_angstrom": [[-7.342, -1.609, 5.5], [-7.342, -5.202, 5.5], [-7.342, 1.985, 5.5], [-10.836, -3.549, 5.751], [-4.515, 0.044, 5.751], [-4.515, -3.549, 5.751], [-5.489, -5.314, 6.36], [-5.489, 1.873, 6.36], [-5.489, -1.721, 6.36], [-8.568, -3.668, 6.455], [-2.247, -0.074, 6.455], [-8.568, -0.074, 6.455], [-9.403, -1.803, 7.049], [-9.403, -5.397, 7.049], [-3.082, -1.803, 7.049], [-6.687, -3.484, 7.276], [-0.366, 0.109, 7.276], [-6.687, 0.109, 7.276], [-5.256, -5.293, 8.438], [-5.256, 1.894, 8.438], [-5.256, -1.7, 8.438], [-8.82, -3.594, 8.737], [-2.499, 0.0, 8.737], [-8.82, 0.0, 8.737], [-9.674, -1.797, 9.327], [-3.353, 1.797, 9.327], [-3.353, -1.797, 9.327], [-6.514, -3.594, 9.327], [-0.192, 0.0, 9.327], [-6.514, -0.0, 9.327], [-7.425, -1.789, 9.788], [-7.37, -5.356, 9.986], [-7.388, 1.794, 9.982], [-10.916, -3.494, 10.2], [-4.631, 0.086, 10.217], [-4.634, -3.568, 10.246], [-9.484, -1.719, 11.57], [-9.5, -5.376, 11.427], [-3.232, -1.742, 11.439], [-6.812, -3.468, 11.77], [-0.439, 0.022, 11.608], [-6.791, -0.095, 11.713], [-7.626, -1.782, 12.59], [-7.59, -5.38, 12.294], [-7.544, 1.775, 12.234], [-10.811, -3.534, 12.258], [-4.348, 0.035, 12.272], [-4.439, -3.573, 12.307], [-5.464, -5.361, 12.818], [-5.374, 1.82, 12.689], [-5.309, -1.751, 13.136], [-9.026, -3.682, 13.384], [-2.377, 0.047, 13.206], [-8.869, 0.276, 13.353], [-7.52, 0.625, 14.895], [-9.548, 1.807, 15.008], [-9.686, -0.619, 14.932], [-10.145, -3.191, 14.998], [-11.651, 3.062, 14.823], [-11.82, 0.733, 14.795], [-12.146, -1.813, 14.752], [-13.768, -3.988, 14.76], [-13.97, 1.677, 15.23], [-14.458, -0.76, 15.016], [-15.804, -2.941, 14.876], [-17.965, -1.68, 14.625], [-5.855, 0.86, 16.631], [-7.938, 2.072, 16.71], [-8.346, -0.389, 16.821], [-8.832, -2.922, 16.816], [-10.169, 3.143, 16.7], [-10.523, 0.636, 16.7], [-10.856, -1.736, 16.67], [-12.063, -3.796, 16.353], [-12.401, 2.043, 16.759], [-12.836, -0.371, 16.59], [-13.983, -2.419, 16.59], [-16.328, -1.481, 16.473], [-7.272, 0.641, 18.51], [-9.379, 1.839, 18.51], [-9.906, -0.557, 18.51], [-10.433, -2.952, 18.51], [-11.486, 3.037, 18.51], [-12.013, 0.641, 18.51], [-12.54, -1.755, 18.51], [-13.066, -4.15, 18.51], [-14.12, 1.839, 18.51], [-14.647, -0.557, 18.51], [-15.174, -2.952, 18.51], [-17.28, -1.755, 18.51], [-5.955, 1.24, 20.529], [-8.062, 2.438, 20.529], [-8.589, 0.042, 20.529], [-9.116, -2.354, 20.529], [-10.169, 3.636, 20.529], [-10.696, 1.24, 20.529], [-11.223, -1.156, 20.529], [-11.75, -3.551, 20.529], [-12.803, 2.438, 20.529], [-13.33, 0.042, 20.529], [-13.857, -2.354, 20.529], [-15.964, -1.156, 20.529]]}, "structure_relaxed_by_DFT": {"cell_angstrom": [[-6.321, 3.593, 0.0], [-6.321, -7.187, 0.0], [0.0, 0.0, 26.029]], "elements": ["O", "O", "O", "O", "O", "O", "Zr", "Zr", "Zr", "Zr", "Zr", "Zr", "O", "O", "O", "O", "O", "O", "O", "O", "O", "O", "O", "O", "Zr", "Zr", "Zr", "Zr", "Zr", "Zr", "O", "O", "O", "O", "O", "O", "O", "O", "O", "O", "O", "O", "Zr", "Zr", "Zr", "Zr", "Zr", "Zr", "O", "O", "O", "O", "O", "O", "Fe", "Fe", "Fe", "Fe", "Fe", "Fe", "Fe", "Fe", "Fe", "Fe", "Fe", "Fe", "Fe", "Fe", "Fe", "Fe", "Fe", "Fe", "Fe", "Fe", "Fe", "Fe", "Fe", "Fe", "Fe", "Fe", "Fe", "Fe", "Fe", "Fe", "Fe", "Fe", "Fe", "Fe", "Fe", "Fe", "Fe", "Fe", "Fe", "Fe", "Fe", "Fe", "Fe", "Fe", "Fe", "Fe", "Fe", "Fe"], "positions_angstrom": [[-7.342, -1.609, 5.5], [-7.342, -5.202, 5.5], [-7.342, 1.985, 5.5], [-10.836, -3.549, 5.751], [-4.515, 0.044, 5.751], [-4.515, -3.549, 5.751], [-5.489, -5.314, 6.36], [-5.489, 1.873, 6.36], [-5.489, -1.721, 6.36], [-8.568, -3.668, 6.455], [-2.247, -0.074, 6.455], [-8.568, -0.074, 6.455], [-9.403, -1.803, 7.049], [-9.403, -5.397, 7.049], [-3.082, -1.803, 7.049], [-6.687, -3.484, 7.276], [-0.366, 0.109, 7.276], [-6.687, 0.109, 7.276], [-5.256, -5.293, 8.438], [-5.256, 1.894, 8.438], [-5.256, -1.7, 8.438], [-8.82, -3.594, 8.737], [-2.499, 0.0, 8.737], [-8.82, 0.0, 8.737], [-9.674, -1.797, 9.327], [-3.353, 1.797, 9.327], [-3.353, -1.797, 9.327], [-6.514, -3.594, 9.327], [-0.192, 0.0, 9.327], [-6.514, 0.0, 9.327], [-7.432, -1.787, 9.739], [-7.367, -5.341, 9.957], [-7.383, 1.78, 9.954], [-10.923, -3.492, 10.212], [-4.646, 0.058, 10.206], [-4.607, -3.596, 10.21], [-9.408, -1.675, 11.595], [-9.488, -5.456, 11.398], [-3.239, -1.759, 11.403], [-6.715, -3.416, 11.722], [-0.602, 0.004, 11.6], [-6.784, -0.1, 11.767], [-7.599, -1.805, 12.674], [-7.566, -5.309, 12.23], [-7.589, 1.783, 12.258], [-10.698, -3.544, 12.266], [-4.42, 0.014, 12.263], [-4.429, -3.548, 12.277], [-5.446, -5.398, 12.611], [-5.34, 1.865, 12.696], [-5.189, -1.751, 13.237], [-8.864, -3.783, 13.236], [-2.578, -0.119, 13.361], [-8.957, 0.45, 13.464], [-7.503, 0.648, 15.029], [-9.571, 1.91, 14.944], [-9.825, -0.626, 15.031], [-10.002, -3.218, 15.027], [-11.767, 3.031, 15.035], [-11.996, 0.616, 15.025], [-11.99, -1.899, 14.608], [-13.532, -3.89, 14.992], [-14.08, 1.789, 15.322], [-14.151, -0.716, 15.002], [-15.68, -2.731, 15.011], [-17.91, -1.677, 14.7], [-6.086, 1.293, 17.009], [-8.209, 2.47, 17.039], [-8.662, 0.052, 17.085], [-9.164, -2.378, 17.131], [-10.33, 3.645, 17.058], [-10.755, 1.229, 17.046], [-11.263, -1.19, 16.992], [-11.803, -3.557, 16.924], [-12.839, 2.473, 17.134], [-13.327, 0.037, 17.115], [-13.899, -2.346, 16.978], [-16.026, -1.191, 16.983], [-7.339, 0.648, 19.075], [-9.446, 1.846, 19.075], [-9.973, -0.55, 19.075], [-10.5, -2.945, 19.075], [-11.553, 3.044, 19.075], [-12.08, 0.648, 19.075], [-12.607, -1.747, 19.075], [-13.134, -4.143, 19.075], [-14.187, 1.846, 19.075], [-14.714, -0.55, 19.075], [-15.241, -2.945, 19.075], [-17.348, -1.747, 19.075], [-6.022, 1.247, 21.093], [-8.13, 2.445, 21.093], [-8.656, 0.049, 21.093], [-9.183, -2.346, 21.093], [-10.236, 3.643, 21.093], [-10.763, 1.247, 21.093], [-11.29, -1.148, 21.093], [-11.817, -3.544, 21.093], [-12.87, 2.445, 21.093], [-13.397, 0.049, 21.093], [-13.924, -2.346, 21.093], [-16.031, -1.148, 21.093]]}, "notes_on_the_results": {"warnings": ["The ceramic's top, from which the height is taken, is at its highest O, and 0.32 Å above the bare face's. Of the atoms in its outer 1 Å, 3 of 6 O have risen by 0.22 to 0.33 Å, 1 of 6 Zr has risen by 0.48 Å and 2 of 6 O have sunk by 0.21 to 0.30 Å. The rest have kept their heights within 0.1 Å."]}, "run_times": ["search of a film's placings with PET-MAD (102 atoms): 78 s on 16 vCPUs (Intel Xeon).", "r²SCAN+rVV10 relaxation of a slab (102 atoms): 925 s on 60 vCPUs (AMD EPYC).", "r²SCAN+rVV10 relaxation of a slab, 4 runs (48 to 54 atoms): 38 to 791 s each on 16 vCPUs (AMD EPYC, Intel Xeon).", "r²SCAN+rVV10 levels of a slab (102 atoms): 124 s on 60 vCPUs (AMD EPYC)."]}